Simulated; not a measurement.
{"material": "A free film of α (corundum, R-3c) Ga2O3 with (11-20) faces, 3 layers of cations thick, at its crystal's own lattice, bare", "series": ["A free film of α (corundum, R-3c) Ga2O3 with (11-20) faces, at its crystal's own lattice, bare. What changes is the thickness.", "A free film of a compound in the phase α (corundum, R-3c) with (11-20) faces, 3 layers of cations thick, at its crystal's own lattice, bare. What changes is the compound."], "method": "Plane-wave PAW DFT in VASP 6.6.1, with static nuclei and a 600 eV cutoff, on a neutral periodic film of Ga12O18 with 14 Å of vacuum and a dipole correction. It was cut from the crystal's r²SCAN+rVV10 structure (indexed on a cell of 4.991, 4.991 and 13.437 Å at 90.0°, 90.0° and 120.0°), with a face of 5.326 × 7.299 Å at 84.9°. Energies are on a 2×2 k-mesh that is shifted off Γ. Levels are on a 4×2 one with Γ, which can miss a band's edge, and so are HSE06's energies, as differences from r²SCAN+rVV10's. One-shot HSE06 is HSE06's energy and levels on r²SCAN+rVV10's orbitals, without self-consistency. There is no vibrational energy, substrate or electrode. The learned potential PET-MAD, with an electrostatic term of ours, relaxed 252 arrangements of a face on 1 cut between the layers of cations, with the inside held, and then 30 whole films. It also relaxed 8 starts made from the forms that like films take at another thickness or strain, in a smaller cell or in a like compound. With steps from PET-MAD, r²SCAN+rVV10 relaxed 2 structures, and this is the lowest that keeps the phase. The others ended -0.92 eV from it. No larger cell was searched, and no other phase unless this film or a like one fell into it. Every atom was free, with no symmetry. The other functionals' values are single points on that structure and on its crystal's. By our own marks, a film keeps its phase if at most a twentieth of its middle layers' bonds break, as few are new, and as vectors they lie within 0.35 Å of the crystal's on average. A bond that moves by over 1.2 Å counts as broken.", "known_errors": ["r²SCAN+rVV10's bare surface energies, as means over Wulff shapes, against 17 measured on oxides, nearly all by calorimetry on powders: 28% off on average (our mark is 25%), and 7 are too large in size; the changes between them are 79% off (mark 50%), and 37 of 49 go the right way. This missed our marks. The measurements disagree too: monoclinic ZrO2 has 3.45 J/m² by its heat of solution (Radha et al., 2009), and 1.93 by that of adsorbing water (Drazin and Castro, 2015).", "r²SCAN+rVV10's shifts of the outer atoms, against 18 from diffraction on TiO2, Al2O3, MgO and ZnO: 64% off on average (our mark is 40%), and 12 are too large in size; 16 of 18 have the right sign. This missed our marks.", "The crystals' ionisation energies in HSE06, one-shot or self-consistent, against 9 from photoemission on oxides and GaN: 7% off on average (our mark is 10%), and 3 are too large in size; the changes between them are 71% off (mark 50%), and 24 of 27 go the right way. This missed our marks.", "A search with twice the effort, from another seed, found a lower form, by over 0.02 J/m², in 0 of 40 bare films that keep their phase. The largest gain was 0.00 J/m², or 0% of their mean surface energy.", "The records give the forms so found, but a film with no such start may have missed as much.", "In PBEsol, Quantum ESPRESSO's energies for each area differ from VASP's by 1.1% on average, in 82 of our bare films.", "On average over the 11 of our bare Ga2O3 films that had both, one-shot HSE06 differs from self-consistent HSE06 by 0.3% in the energy for each area, +0.09 eV (+1.2%) in the ionisation energy and +0.02 eV (+0.5%) in the gap."], "doubts": ["Some of these results are doubtful; see the notes after them."], "thickness_at_the_crystal's_density_nm": 0.75, "r²SCAN+rVV10_phase": "Of the 48 bonds that its middle has as cut, it has broken 0, and it has made 0 new. As vectors they lie 0.16 Å from the crystal's. The coordination there is 5.4. So it keeps its phase. It is only metastable, as another film that was found lies 0.92 eV a cell (77 meV per cation) lower in r²SCAN+rVV10, at the same lattice. Of the 48 bonds that that one's middle has as cut, it has broken 8, and it has made 2 new. As vectors they lie 0.62 Å from the crystal's. The coordination there is 4.9. So it has left its phase, as it was cut. Of the compound's crystals that we calculated, each turned and strained to fit, the nearest to its middle is α (corundum, R-3c), with the atoms a root-mean-square 0.44 Å off, and the next is β (C2/m), at 0.75 Å. That is no close fit.", "energies": {"about": "The film's energy over that of its crystal, for the area of its two faces, so it's their mean.", "surface_energy_J_per_m2": {"r²SCAN+rVV10": 1.93, "r²SCAN": 1.674, "PBEsol": 1.507, "LDA": 1.778, "one-shot HSE06": 1.502, "HSE06": 1.496, "spread_as_percent_of_the_main_value": 22}, "the_compound's_usual_phase": "β (C2/m)", "the_film's_energy_over_that_phase's_crystal_meV_per_cation": {"r²SCAN+rVV10": 776.1, "r²SCAN": 702.6, "PBEsol": 631.8, "LDA": 710.1, "one-shot HSE06": 677.6, "HSE06": 675.7}, "its_own_crystal's_part_of_that_meV_per_cation": {"r²SCAN+rVV10": -1.3, "r²SCAN": 28.6, "PBEsol": 24.7, "LDA": -6.1, "one-shot HSE06": 72.4, "HSE06": 73.3}}, "r²SCAN+rVV10_stress": {"about": "The film's stress beyond its crystal's, as the mean of its two faces. It's positive where a face would shrink, and x is along the cell's first axis.", "surface_stress_N_per_m": {"xx": 0.76, "yy": 2.95, "xy": -1.58}}, "levels_eV": {"the_top's_vacuum_over_the_bottom's": {"r²SCAN+rVV10": 0.0, "r²SCAN": 0.0, "PBEsol": 0.0, "LDA": 0.0, "HSE06": 0.0}, "about_the_edges": "Against the vacuum beside each face. The film's own edges are its last filled and first empty levels, wherever in the film they lie. The crystal's edges are those of the bulk, placed by the mean potential at the middle layers' cations, so they leave out surface states and confinement.", "the_film's_own_edges": {"r²SCAN+rVV10": {"top": {"ionisation_energy": 7.41, "electron_affinity": 5.29}, "bottom": {"ionisation_energy": 7.41, "electron_affinity": 5.29}, "gap": 2.12}, "one-shot HSE06": {"top": {"ionisation_energy": 8.26, "electron_affinity": 5.01}, "bottom": {"ionisation_energy": 8.26, "electron_affinity": 5.01}, "gap": 3.25}, "HSE06": {"top": {"ionisation_energy": 8.16, "electron_affinity": 4.92}, "bottom": {"ionisation_energy": 8.16, "electron_affinity": 4.92}, "gap": 3.25}}, "the_crystal's_edges": {"r²SCAN+rVV10": {"top": {"ionisation_energy": 8.67, "electron_affinity": 5.19}, "bottom": {"ionisation_energy": 8.67, "electron_affinity": 5.19}, "gap": 3.48}, "one-shot HSE06": {"top": {"ionisation_energy": 9.45, "electron_affinity": 4.88}, "bottom": {"ionisation_energy": 9.45, "electron_affinity": 4.88}, "gap": 4.56}, "HSE06": {"top": {"ionisation_energy": 9.38, "electron_affinity": 4.78}, "bottom": {"ionisation_energy": 9.38, "electron_affinity": 4.78}, "gap": 4.6}}}, "r²SCAN+rVV10_structure": {"about": "Coordinations are Hoppe's effective ones, with their weighted bond lengths. An anion's charge is Bader's, with its hydrogens'. A face's anions are those down to 1.2 Å under its outer layer of cations.", "space_group_within_0.05_A": "P2/c", "its_cut_leaves_two_like_faces": true, "the_crystal": {"coordination": 5.7, "bond_A": 1.984, "bader_charge_e": 1.98, "anions": ["6 O on 4 cations at 2.00 Å, -1.32 e"]}, "layers_of_cations_from_the_top": {"coordination": [4.5, 5.4, 4.5], "bond_A": [1.938, 1.975, 1.938], "bader_charge_e": [1.91, 1.96, 1.91]}, "spacings_between_them_A": [2.489, 2.489], "their_changes_from_the_crystal's_percent": [-0.3, -0.3], "each_face's_anions_and_any_foreign_ones_inside": {"top": ["1 O on 2 cations at 1.81 Å, -1.23 e", "2 O on 3 cations at 1.94 Å, -1.25 e", "3 O on 4 cations at 2.07 Å, -1.30 e"], "bottom": ["1 O on 2 cations at 1.81 Å, -1.23 e", "2 O on 3 cations at 1.94 Å, -1.25 e", "3 O on 4 cations at 2.07 Å, -1.30 e"]}, "cell_A": [[5.326, 0.0, 0.0], [0.649, 7.27, 0.0], [0.0, 0.0, 21.0]], "fractional_positions": {"O": "0.5000 0.2499 0.6660; 0.1358 0.5985 0.6533; 0.8631 0.9008 0.6533; 0.1495 0.1013 0.5885; 0.8502 0.3981 0.5883; 0.4995 0.7496 0.5784; 0.9997 0.7498 0.5409; 0.6483 0.0976 0.5335; 0.3513 0.4018 0.5335; 0.3514 0.9019 0.4665; 0.6484 0.5977 0.4665; 0.0000 0.2496 0.4591; 0.5003 0.2498 0.4216; 0.1495 0.6014 0.4116; 0.8502 0.8981 0.4115; 0.1366 0.0985 0.3467; 0.8639 0.4008 0.3467; 0.5000 0.7494 0.3340", "Ga": "0.2441 0.3662 0.6206; 0.7555 0.1333 0.6206; 0.1914 0.8463 0.6164; 0.8078 0.6529 0.6163; 0.2857 0.1418 0.5053; 0.7137 0.3575 0.5051; 0.2859 0.6419 0.4949; 0.7139 0.8577 0.4947; 0.1919 0.3464 0.3837; 0.8084 0.1531 0.3836; 0.7558 0.6332 0.3794; 0.2444 0.8661 0.3794"}}, "notes_on_the_results": {"doubts": ["Any faces with which it leaves its phase are passed over, so its faces needn't be those that it has at other thicknesses.", "No barrier towards the lower film was calculated, so this one may only rest on a shoulder on the way there."]}, "run_times": ["a crystal's r²SCAN+rVV10 relaxation in VASP, with steps from PET-MAD, 2 runs (10 atoms): 616 to 629 s each on 16 vCPUs (AMD EPYC).", "a search of the faces with the learned potential PET-MAD, 2 runs (30 atoms): 114 to 173 s each on 16 vCPUs (Intel Xeon).", "a film's r²SCAN+rVV10 relaxation in VASP, with steps from PET-MAD, 2 runs (30 atoms): 483 to 512 s each on 16 vCPUs (AMD EPYC).", "relaxations with the learned potential PET-MAD, 2 runs (30 atoms): 42 to 49 s each on 8 vCPUs (AMD EPYC, Intel Xeon).", "a film's single points in VASP, in r²SCAN+rVV10, r²SCAN, PBEsol and the LDA, with Bader's charges by critic2 (30 atoms): 576 s on 16 vCPUs (AMD EPYC).", "a film's one-shot HSE06 single point in VASP, after one in r²SCAN+rVV10 (30 atoms): 551 s on 16 vCPUs (Intel Xeon).", "a film's HSE06 single point in VASP, after one in r²SCAN+rVV10 (30 atoms): 1,814 s on 32 vCPUs (AMD EPYC).", "a crystal's single points in VASP, in r²SCAN+rVV10, r²SCAN, PBEsol and the LDA, with Bader's charges by critic2 (10 atoms): 400 s on 8 vCPUs (AMD EPYC).", "a crystal's one-shot HSE06 single point in VASP, after one in r²SCAN+rVV10, 3 runs (10 atoms): 357 to 539 s each on 16 vCPUs (AMD EPYC, Intel Xeon).", "a crystal's HSE06 single point in VASP, after one in r²SCAN+rVV10, 3 runs (10 atoms): 3,145 to 6,189 s each on 32 vCPUs (AMD EPYC, Intel Xeon).", "a crystal's single points in VASP, in r²SCAN+rVV10, r²SCAN, PBEsol and the LDA, with Bader's charges by critic2, 2 runs (10 atoms): 281 to 400 s each on 16 vCPUs (AMD EPYC, Intel Xeon)."]}